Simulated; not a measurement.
{"formula": "SrCa3F8", "space_group": "Pm-3m", "property": "relaxed structure and formation energy", "method": {"name": "r²SCAN", "program": "dft", "known_error": "On oxides and halides in our tests, it missed measured formation enthalpies by 0.07 eV per atom and volumes by 1% on average. Its competing phases and elements may have used any of our builds. Put on one zero, their energies agreed within 0.13 meV per atom in nine of ten, but about one magnetic run in fifty ended in another state."}, "notes": ["A learned potential took the relaxation's first steps, and DFT finished it. No distortion of lower symmetry was looked for, except any that an order of spins or orbitals brings, so the crystal may be unstable against one.", "The hull is built from a list of measured and predicted phases of these elements, in the same method. Most of those were relaxed by a learned potential and then loosely by DFT, which in a few left the potential's cell as it was.", "The formation energy is relative to fcc Sr (ferromagnetic in r²SCAN, unlike the real metal; the moments lower that metal by about 8 meV per Sr atom), fcc Ca and F₂ molecules.", "Our list of phases has no other structure of this formula, so none was compared.", "The gap of a halide in r²SCAN is typically 25 to 35% too narrow, by our tests."], "values": {"formation_energy_eV_per_atom": -4.231, "energy_above_hull_meV_per_atom": 13, "cohesive_energy_eV_per_atom": 5.49, "band_gap_eV": 7.78, "gap_is_direct": true, "least_direct_gap_eV": 7.78, "density_g_per_cm3": 3.53, "volume_Å3_per_atom": 14.1, "magnetic_order": "none", "dimensions_of_bonding": 3, "is_polar": false, "nearest_neighbours_Å": {"Ca–F": 2.38, "Sr–F": 2.45}, "neighbours": {"Sr": "8 F at 2.45 Å [SrF₈ cube]", "Ca": "8 F at 2.38 Å [CaF₈ cube]", "F": "3 Ca at 2.38 Å and 1 Sr at 2.45 Å"}, "shortest_distances_of_other_pairs_Å": {"Sr–Ca": 3.91, "Ca–Ca": 3.91}, "lowest_mixture_of_other_formulas": [{"formula": "CaF2", "space_group": "Fm-3m", "share_of_atoms": 0.75, "formation_energy_eV_per_atom": -4.245, "structure_is_from": "the Materials Project"}, {"formula": "SrF2", "space_group": "Fm-3m", "share_of_atoms": 0.25, "formation_energy_eV_per_atom": -4.24, "structure_is_from": "the Materials Project"}], "energy_above_that_mixture_meV_per_atom": 13}, "structure": {"cell": {"a": 5.531}, "sites": [["Sr", "1a", 0, 0, 0], ["Ca", "3c", 0, 0.5, 0.5], ["F", "8g", 0.2561, 0.2561, 0.2561]], "relaxed_in": "r²SCAN", "before_relaxation": {"source": "a calculated one from the Alexandria database", "space_group": "Pm-3m", "cell": {"a": 5.601}, "sites": [["Sr", "1a", 0, 0, 0], ["Ca", "3c", 0, 0.5, 0.5], ["F", "8g", 0.2559, 0.2559, 0.2559]]}}, "notes_on_the_results": {"notes": ["Through its 8 F, Sr shares edges with 12 Ca. Through its 8 F, Ca shares edges with 4 Sr and 8 Ca.", "The relaxed crystal is itself among the listed phases, one from Alexandria.", "No moments survive from a start with parallel spins.", "The band gap is direct, at Γ."]}, "run_times": {"relaxation_and_ground_state": ["The learned potential PET-MAD, first guess at the structure, which DFT may not use (12 atoms): 20 s on 4 vCPUs (AMD EPYC).", "r²SCAN single point, 2 runs (12 atoms): 7 s (256 k-points) and 10 s (54 k-points, spin-polarised) on 4 vCPUs (AMD EPYC).", "r²SCAN relaxation (12 atoms, 54 k-points, 5 steps): 8 s on 4 vCPUs (AMD EPYC).", "r²SCAN single point with band energies, 2 runs (12 atoms, 54 k-points): 6 s (bands at 2 k-points) and 12 s (bands at 36 k-points) on 4 vCPUs (AMD EPYC).", "Together these used 4.2 vCPU-minutes."]}}